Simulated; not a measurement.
{"formula": "AuZnAl", "space_group": "Fddd", "property": "orbital make-up of the electronic states", "method": {"name": "r²SCAN, with Löwdin's projections of the states", "program": "our DFT code", "known_error": "In our tests on 61 crystals, our DFT code and VASP agreed within 0.05 eV on a centre and 1 point on a share nine times in ten, but another choice of orbitals often changes a share by 10 to 60% of itself, and typically moves a centre by 0.1 eV, or by 0.3 for an early metal's d and 0.7 for a metal's p."}, "notes": ["Our DFT code projects the states on free atoms' orbitals, made orthogonal by Löwdin's method, and our own script averages over energy, so counts and shares are approximate.", "A shell's centre is the mean energy of the middle 80% of its filled states, over all its element's atoms, and its marks are the means around their 10% and 90% points. Its count includes its share of the bonds, so a formally empty shell has one too.", "In our tests against measurement (in arXiv:1505.05245 and arXiv:2007.11150), r²SCAN put the d states of Zn and Cd 1.6 to 3.2 eV too high.", "Energies are from the Fermi level, and states are counted down to −12 eV, or −17 for Zn 3d and Al 3p. A shell may have gaps between its marks, so its centre is a mean and needn't be a level. Weight in a distant band can pull a mark far out, and the centre too.", "Densities of states are of both spins, and are converged to about 5%, except beside narrow peaks and in dips. Those at the Fermi level are averaged over about 0.1 eV, so beside a steep edge they take in its tail.", "These states are calculated without spin–orbit coupling, which would split Au 5d."], "caution": "Some of these results are doubtful; see the notes after them.", "structure": {"origin_choice": 2, "cell": {"a": 8.525, "b": 8.592, "c": 11.884}, "sites": [["Au", "16f", 0.125, 0.3667, 0.125], ["Zn", "16g", 0.125, 0.125, 0.5059], ["Al", "16g", 0.125, 0.125, 0.2532]], "relaxed_in": "r²SCAN", "starting_structure": "a calculated one from the Alexandria database"}, "values": {"filled_shells": {"Au 5d": {"electrons_per_atom": 9.6, "centre_eV": -5.77, "lower_mark_eV": -7.3, "upper_mark_eV": -4.6}, "Zn 3d": {"electrons_per_atom": 10.0, "centre_eV": -7.45, "lower_mark_eV": -7.8, "upper_mark_eV": -6.3}, "Al 3p": {"electrons_per_atom": 2.5, "centre_eV": -3.69, "lower_mark_eV": -7.9, "upper_mark_eV": -0.5}}, "states_at_the_fermi_level_per_eV_per_atom": 0.31, "mean_states_per_eV_per_atom_in_ranges_from_the_fermi_level": {"−1.5 to 0 eV": 0.35, "−0.3 to 0 eV": 0.35, "0 to 0.3 eV": 0.32, "0 to 1.5 eV": 0.28}, "shares_at_the_fermi_level_percent": {"Al 3p": 44, "Au 5d": 7, "Zn 3d": 1, "the rest": 48}, "states_at_the_fermi_level_per_eV_per_atom_of_its_element": {"Au 5d": 0.063, "Zn 3d": 0.008, "Al 3p": 0.4}}, "ground_state": {"method": "r²SCAN", "program": "our DFT code", "energy_above_hull_meV_per_atom": 33, "magnetic_order": "none"}, "notes_on_the_results": {"notes": ["Within 1.5 eV of the Fermi level the density of states, per eV and atom and averaged over about 0.1 eV, is highest (0.38) at −1.25 eV. Within 1.5 eV of the Fermi level it is lowest (0.21) at the upper end of that range.", "The rest of the states lies in shells that aren't named, such as most elements' outer s, or in no orbital, as between the atoms. At the Fermi level it is so large that the named shells are a poor description. Most metals' empty p shells aren't projected on, so their neighbours' counts and shares take in part of that weight."]}, "run_times": {"this_property": ["Our DFT code, r²SCAN single point with density of states (12 atoms, 7×7×7 k-mesh, 12×12×12 k-mesh for the density of states): 27 s on 16 vCPUs (AMD EPYC)."]}}